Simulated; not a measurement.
{"material": "YAgSn", "space_group": "P6_3mc (186)", "method": "Plane-wave PAW DFT in our DFT code, on a perfect, fully ordered crystal, which may really be disordered, or stable only at another pressure or temperature. The main method, r²SCAN, relaxed it at 0 K within its space group, and searched its primitive cell for a lower electronic or magnetic state. Its Fermi surface is in r²SCAN, PBEsol, LAK (the meta-GGA of Lebeda, Aschebrock and Kümmel), HSE06 and r²SCAN with spin–orbit coupling, all from that structure and any moments, with no further search. Spin–orbit coupling is left out unless it's named. The interpolated bands were cut into sheets at a row of energies, for a thermal mean at 295 K, and Chambers's formula was summed over the electrons' semiclassical orbits on them, without magnetic breakdown. Except in any section on phonons, the scattering isn't calculated. Every state is assumed to have either the same mean free path λ or the same relaxation time, whose size then cancels from the weak-field Hall coefficient.", "definitions": "The Hall tensor R is that of E = (R B) × J, and is negative for electrons. Its mean is a third of its trace. The Hall density is 1/|eR|, from that mean, and counts the carriers only for a single round pocket. ρλ is the resistivity times an equal path, and its mean is that of the mean conductivity. The Hall mobility is the size of the mean R over the mean resistivity, so in an anisotropic metal it mixes directions. It's left out where the anisotropy is extreme, or puts it above the mobility for every choice of axes. The ballistic conductance is per area of the named plane. x lies along a, y in the plane of a and b, and z at right angles to both.", "tests": "Our tests, as shares of a Hall tensor's largest component (or of 0.5e-10 m³/C, if that is more), for assumed scattering: in the main method, finer meshes and sheets moved about 4,000 metals' tensors at 0 K by a median 0.3%, about one in 100 by over 10%, and the worst by 56%. Our own sum over the triangles stands in for the orbits where the usual sheets failed, where ρλ differs over tenfold between directions, or where the tensors at 0 and 295 K lie very far apart. In PBEsol, VASP with BoltzTraP2 repeated 131 cells of up to 8 atoms within a median 2.5% for equal paths and 5% for equal times, though a tenth were over about 20% off, and the worst 73%. The finer settings moved the mean transverse magnetoresistance at 100 T nm by a median 0.3% of itself and up to 20%, where it's over 0.001%. HSE06's k-mesh is twice as coarse as the others', and neither it nor the phonons' meshes were tested.", "lab_check": "Our Hall coefficients missed their lab check, which was fixed beforehand for equal paths. In 15 nonmagnetic compounds at room temperature, two of them silicides and none an aluminide, the main method's differed from the measured ones by a median 59%, with one sign wrong, and 5 of 14 elements' signs were wrong too. For equal times the compounds' differed by 57%, with no sign wrong. With the phonons' own scattering they differed by 39%, with no sign wrong, in the 14 that gave a value. Most of the measurements are of films or were read off figures, and three doubtful ones were left out. Other studies of three of our worst misses, which we looked for only afterwards, differ from those used by up to tenfold and lie nearer to ours, so these figures may overstate our errors up to twofold.", "doubts": ["Some of these results are doubtful; see the notes after them."], "with_the_phonons'_scattering": "Its phonons weren't calculated, so its stability is unchecked too.", "Hall_coefficient_at_295_K_for_assumed_scattering_1e-10_m3_C": {"r²SCAN": {"equal_mean_free_paths": {"field along a": -35.2, "field along c": 8.49, "mean": -20.6}, "equal_relaxation_times": {"field along a": 43.4, "field along c": 70.6, "mean": 52.5}}, "PBEsol": {"equal_mean_free_paths": {"field along a": -26.4, "field along c": 5.62, "mean": -15.7}, "equal_relaxation_times": {"field along a": 25.3, "field along c": 48.2, "mean": 32.9}}, "LAK": {"equal_mean_free_paths": {"field along a": -33.8, "field along c": 7.87, "mean": -19.9}, "equal_relaxation_times": {"field along a": 43.2, "field along c": 68.1, "mean": 51.5}}, "HSE06": {"equal_mean_free_paths": {"field along a": -36.5, "field along c": 6.11, "mean": -22.3}, "equal_relaxation_times": {"field along a": 48.8, "field along c": 71.8, "mean": 56.5}}, "r²SCAN with spin–orbit coupling": {"equal_mean_free_paths": {"field along a": -36.1, "field along c": 8.43, "mean": -21.2}, "equal_relaxation_times": {"field along a": 43.5, "field along c": 70.4, "mean": 52.5}}}, "its_mean_for_equal_paths": {"sign": "All 5 methods with a value have it negative, though they share that assumption.", "range_across_methods_1e-10_m3_C": 6.6, "as_percent_of_their_mean_size": 33.0, "equal_times_give_the_opposite_sign_in": ["r²SCAN", "PBEsol", "LAK", "HSE06", "r²SCAN with spin–orbit coupling"]}, "by_band_in_r²SCAN_for_equal_paths": {"about": "The bands near the Fermi level, upwards in energy, but for those with next to no part. Two that a screw axis sticks together on a face of the zone count as one.", "bands": [{"percent_of_the_conductivity": 44.5, "part_of_the_mean_Hall_coefficient_1e-10_m3_C": 32.5}, {"percent_of_the_conductivity": 55.5, "part_of_the_mean_Hall_coefficient_1e-10_m3_C": -53.1}]}, "magnetoresistance": {"about": "The rise of the resistivity in a field, in % and to no finer than 0.001, for equal paths. It depends only on the field times the path. A mean is over fields and currents along x, y and z. These values have no lab check.", "transverse_mean": {"r²SCAN": {"100 T nm": 1.2, "1000 T nm": 86.0}, "PBEsol": {"100 T nm": 1.0, "1000 T nm": 72.0}, "LAK": {"100 T nm": 1.2, "1000 T nm": 84.0}, "HSE06": {"100 T nm": 1.3, "1000 T nm": 91.0}, "r²SCAN with spin–orbit coupling": {"100 T nm": 1.3, "1000 T nm": 86.0}}, "longitudinal_mean": {"r²SCAN": {"100 T nm": 0.18, "1000 T nm": 6.1}, "PBEsol": {"100 T nm": 0.16, "1000 T nm": 5.8}, "LAK": {"100 T nm": 0.18, "1000 T nm": 6.3}, "HSE06": {"100 T nm": 0.2, "1000 T nm": 6.2}, "r²SCAN with spin–orbit coupling": {"100 T nm": 0.19, "1000 T nm": 6.2}}, "in_r²SCAN_at_100_T_nm": {"field along x": {"current along x": 0.22, "current along y": 1.1, "current along z": 1.1}, "field along y": {"current along x": 1.1, "current along y": 0.23, "current along z": 1.1}, "field along z": {"current along x": 1.5, "current along y": 1.5, "current along z": 0.1}}}, "Fermi_surface": {"r²SCAN": {"rho_lambda_1e-16_ohm_m2": {"along a": 68.2, "along c": 145.0, "mean": 82.8}, "mean_speed_1e5_m_s": 5.54, "ballistic_conductance_1e15_S_m2": {"(0001)": 0.0627, "(10-10)": 0.1, "(11-20)": 0.103, "(10-11)": 0.0942}}, "PBEsol": {"rho_lambda_1e-16_ohm_m2": {"along a": 56.2, "along c": 118.0, "mean": 68.1}, "mean_speed_1e5_m_s": 5.38, "ballistic_conductance_1e15_S_m2": {"(0001)": 0.0769, "(10-10)": 0.121, "(11-20)": 0.125, "(10-11)": 0.114}}, "LAK": {"rho_lambda_1e-16_ohm_m2": {"along a": 67.1, "along c": 140.0, "mean": 81.1}, "mean_speed_1e5_m_s": 5.54, "ballistic_conductance_1e15_S_m2": {"(0001)": 0.0648, "(10-10)": 0.102, "(11-20)": 0.105, "(10-11)": 0.096}}, "HSE06": {"rho_lambda_1e-16_ohm_m2": {"along a": 71.4, "along c": 160.0, "mean": 87.6}, "mean_speed_1e5_m_s": 6.26, "ballistic_conductance_1e15_S_m2": {"(0001)": 0.0579, "(10-10)": 0.0955, "(11-20)": 0.0978, "(10-11)": 0.0893}}, "r²SCAN with spin–orbit coupling": {"rho_lambda_1e-16_ohm_m2": {"along a": 69.0, "along c": 147.0, "mean": 83.9}, "mean_speed_1e5_m_s": 5.46, "ballistic_conductance_1e15_S_m2": {"(0001)": 0.062, "(10-10)": 0.0991, "(11-20)": 0.102, "(10-11)": 0.093}}}, "at_0_K": {"Hall_coefficient_1e-10_m3_C": {"r²SCAN": {"equal_mean_free_paths": {"field along a": -36.7, "field along c": 7.58, "mean": -21.9}, "equal_relaxation_times": {"field along a": 43.2, "field along c": 70.6, "mean": 52.3}}, "PBEsol": {"equal_mean_free_paths": {"field along a": -27.3, "field along c": 5.12, "mean": -16.5}, "equal_relaxation_times": {"field along a": 25.0, "field along c": 48.1, "mean": 32.7}}, "LAK": {"equal_mean_free_paths": {"field along a": -35.3, "field along c": 6.95, "mean": -21.2}, "equal_relaxation_times": {"field along a": 43.1, "field along c": 68.0, "mean": 51.4}}, "HSE06": {"equal_mean_free_paths": {"field along a": -37.8, "field along c": 5.35, "mean": -23.4}, "equal_relaxation_times": {"field along a": 48.7, "field along c": 71.9, "mean": 56.4}}, "r²SCAN with spin–orbit coupling": {"equal_mean_free_paths": {"field along a": -37.7, "field along c": 7.48, "mean": -22.6}, "equal_relaxation_times": {"field along a": 43.3, "field along c": 70.3, "mean": 52.3}}}, "largest_change_of_a_component_with_finer_meshes_and_sheets_in_r²SCAN": {"equal_mean_free_paths": {"1e-10_m3_C": 0.017, "percent_of_the_largest_component": 0.0}, "equal_relaxation_times": {"1e-10_m3_C": 0.043, "percent_of_the_largest_component": 0.1}}}, "copper_calculated_likewise": {"Hall_coefficient_at_295_K_1e-10_m3_C": {"with_the_phonons'_scattering": {"r²SCAN": -0.399, "PBEsol": -0.389, "RPBE": -0.477}, "equal_mean_free_paths": {"r²SCAN": -0.357, "PBEsol": -0.358, "LAK": -0.35, "HSE06": -0.375}, "equal_relaxation_times": {"r²SCAN": -0.452, "PBEsol": -0.453, "LAK": -0.444, "HSE06": -0.472}}, "transverse_magnetoresistance_at_100_T_nm_percent": {"r²SCAN": 0.027, "PBEsol": 0.027, "LAK": 0.027, "HSE06": 0.028}}, "structure_in_r²SCAN": {"conventional_cell": {"lengths_A": [4.7056, 4.7056, 7.4449], "angles_deg": [90.0, 90.0, 120.0]}, "primitive_vectors_A": [[4.7056, 0.0, 0.0], [-2.3528, 4.0752, 0.0], [0.0, 0.0, 7.4449]], "fractional_sites": [["Y", 0.0, 0.0, 0.0003], ["Y", 0.0, 0.0, 0.5003], ["Ag", 0.3333, 0.6667, 0.1858], ["Ag", 0.6667, 0.3333, 0.6858], ["Sn", 0.3333, 0.6667, 0.7808], ["Sn", 0.6667, 0.3333, 0.2808]]}, "notes_on_the_results": {"doubts": ["The mean Hall coefficient's sign depends on the scattering: r²SCAN's for equal paths is the opposite of that for equal times, and so may be wrong.", "In r²SCAN its bands' parts of the mean Hall coefficient for equal paths nearly cancel, so unequal scattering could change even its sign.", "In r²SCAN its ρλ differs 2.1-fold between directions, so a polycrystal's Hall coefficient can lie far from this mean."]}, "run_times": ["r²SCAN relaxation of the crystal, with a search for lower electronic states, in our DFT code (6 atoms): 112 s on 32 vCPUs (Intel Xeon).", "r²SCAN Fermi sheets at 295 K, with their orbits in a magnetic field, in our DFT code (6 atoms): 61 s on 16 vCPUs (Intel Xeon).", "r²SCAN Fermi sheets at 0 K, with their orbits in a magnetic field, in our DFT code, 2 runs (6 atoms): 31 to 32 s each on 16 vCPUs (AMD EPYC, Intel Xeon).", "PBEsol Fermi sheets at 295 K, with their orbits in a magnetic field, in our DFT code (6 atoms): 40 s on 16 vCPUs (Intel Xeon).", "PBEsol Fermi sheets at 0 K, with their orbits in a magnetic field, in our DFT code (6 atoms): 20 s on 16 vCPUs (Intel Xeon).", "LAK Fermi sheets at 295 K, with their orbits in a magnetic field, in our DFT code (6 atoms): 24 s on 16 vCPUs (AMD EPYC).", "LAK Fermi sheets at 0 K, with their orbits in a magnetic field, in our DFT code (6 atoms): 16 s on 16 vCPUs (AMD EPYC).", "HSE06 Fermi sheets at 295 K, with their orbits in a magnetic field, in our DFT code (6 atoms): 40 s on 16 vCPUs (AMD EPYC).", "HSE06 Fermi sheets at 0 K, with their orbits in a magnetic field, in our DFT code (6 atoms): 34 s on 16 vCPUs (AMD EPYC).", "r²SCAN with spin–orbit coupling Fermi sheets at 295 K, with their orbits in a magnetic field, in our DFT code (6 atoms): 104 s on 16 vCPUs (AMD EPYC).", "r²SCAN with spin–orbit coupling Fermi sheets at 0 K, with their orbits in a magnetic field, in our DFT code (6 atoms): 35 s on 16 vCPUs (Intel Xeon)."]}